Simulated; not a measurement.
{"formula": "Y2AgAu6", "space_group": "C2/m", "property": "relaxed structure and formation energy", "method": {"name": "r²SCAN", "program": "dft", "known_error": "On alloys and other crystals with few anions or none in our tests, it missed measured formation enthalpies by 0.05 eV per atom and volumes by 1.5% on average. Its competing phases and elements may have used any of our builds. Put on one zero, their energies agreed within 0.13 meV per atom in nine of ten, but about one magnetic run in fifty ended in another state."}, "notes": ["A learned potential took the relaxation's first steps, and DFT finished it. No distortion of lower symmetry was looked for, except any that an order of spins or orbitals brings, so the crystal may be unstable against one.", "The values with spin–orbit coupling rest on a further run, with no atom moved. All the others leave it out.", "The hull is built from a list of measured and predicted phases of these elements, in the same method. Most of those were relaxed by a learned potential and then loosely by DFT, which in a few left the potential's cell as it was.", "In our tests the cohesive energies of 22 transition metals missed by 0.4 eV per atom on average, and a compound carries its elements' errors in proportion.", "The states at the Fermi level are averaged over about 0.1 eV.", "A label such as Au1 counts that element's sites, in the structure's order.", "The formation energy is relative to hcp Y (ferromagnetic in r²SCAN, unlike the real metal; the moments lower that metal by about 40 meV per Y atom), fcc Ag and fcc Au.", "Our list of phases has no other structure of this formula, so none was compared."], "values": {"formation_energy_eV_per_atom": -0.575, "energy_above_hull_meV_per_atom": 99, "cohesive_energy_eV_per_atom": 4.09, "band_gap_eV": 0.0, "states_at_fermi_level_per_eV_per_atom": 0.44, "unenhanced_sommerfeld_coefficient_mJ_per_K2_per_mol_of_atoms": 1.04, "density_g_per_cm3": 13.5, "volume_Å3_per_atom": 20.05, "magnetic_order": "none", "formation_energy_with_spin_orbit_eV_per_atom": -0.573, "band_gap_with_spin_orbit_eV": 0.0, "states_at_fermi_level_with_spin_orbit_per_eV_per_atom": 0.45, "dimensions_of_bonding": 3, "is_polar": false, "nearest_neighbours_Å": {"Au–Au": 2.85, "Ag–Au": 2.89, "Y–Au": 2.94}, "neighbours": {"Y": "10 Au at 2.94 to 3.06 Å and 2 Ag at 3.57 Å", "Ag": "10 Au at 2.89 to 3.06 Å and 4 Y at 3.57 Å", "Au1": "5 Au at 2.85 to 3.17 Å, 3 Ag (1 at 2.89, 1 at 3.00 and 1 at 3.04 Å) and 2 Y at 2.94 Å", "Au2": "5 Au at 2.91 to 3.02 Å, 4 Y at 2.95 to 3.06 Å and 1 Ag at 3.06 Å"}, "shortest_distances_of_other_pairs_Å": {"Y–Y": 3.87}, "lowest_mixture_of_other_formulas": [{"formula": "YAu3", "space_group": "Pmmn", "share_of_atoms": 0.889, "formation_energy_eV_per_atom": -0.759, "structure_is_from": "the Materials Project"}, {"formula": "Ag", "share_of_atoms": 0.111}], "energy_above_that_mixture_meV_per_atom": 99}, "structure": {"cell": {"a": 5.163, "b": 15.686, "c": 5.136, "beta": 119.8}, "sites": [["Y", "4g", 0, 0.158, 0], ["Ag", "2c", 0, 0, 0.5], ["Au", "4i", 0.3539, 0, 0.1811], ["Au", "8j", 0.1652, 0.3298, 0.3267]], "relaxed_in": "r²SCAN", "before_relaxation": {"source": "a calculated one from the Alexandria database", "space_group": "C2/m", "cell": {"a": 5.211, "b": 15.775, "c": 5.179, "beta": 119.75}, "sites": [["Y", "4g", 0, 0.1587, 0], ["Ag", "2c", 0, 0, 0.5], ["Au", "4i", 0.3523, 0, 0.1798], ["Au", "8j", 0.1644, 0.3299, 0.3269]]}}, "notes_on_the_results": {"notes": ["No lower state came from starting with parallel or opposed spins."]}, "run_times": {"relaxation_and_ground_state": ["The learned potential PET-MAD, first guess at the structure, which DFT may not use (9 atoms): 11 s on 4 vCPUs (Intel Xeon).", "r²SCAN single point, 2 runs (9 atoms): 14 s (192 k-points, light settings) and 20 s (60 k-points, spin-polarised) on 4 vCPUs (Intel Xeon).", "r²SCAN single point, 9 runs: from 9 s (9 atoms, 192 k-points, spin-polarised, light settings) to 47 s (18 atoms, 96 k-points, spin-polarised, light settings) on 16 vCPUs, summing to 2.7 min.", "r²SCAN relaxation, 2 runs (9 atoms): 19 s (240 k-points, 5 steps) and 19 s (480 k-points, 4 steps) on 16 vCPUs (Intel Xeon).", "r²SCAN single point with band energies (9 atoms, 320 k-points, bands at 432 k-points): 9 s on 16 vCPUs (AMD EPYC).", "r²SCAN single point with density of states (9 atoms, 96 k-points, 768-point k-mesh for the density of states): 8 s on 16 vCPUs (AMD EPYC).", "r²SCAN+SOC single point with density of states (9 atoms, 96 k-points, 768-point k-mesh for the density of states): 50 s on 16 vCPUs (Intel Xeon).", "Together these used 74 vCPU-minutes."]}}